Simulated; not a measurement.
{"formula": "Li2Al2CrSbO8", "space_group": "Cm", "property": "Bader charges", "method": {"name": "r²SCAN+U (U = 1 eV on Cr), with Bader's analysis of the density", "program": "our DFT code", "known_error": "In our tests on over 100 crystals, our DFT code's and VASP's mean charges of an element differed by 0.01 e in the median, and by about 0.3 e at most, in perchlorates, where our DFT code's match a calculation with all the electrons."}, "notes": ["Sites are numbered by element in the order of the structure's list, and are given only where an element's atoms differ by 0.05 e or more.", "A Bader charge is not an oxidation state: in a salt it's usually smaller, and in an alloy it also counts how the atoms share the space.", "Our own script averages the atoms' charges, and gives any maximum of the density on a bond between two like atoms of a non-metal or metalloid to those atoms.", "The values leave out spin–orbit coupling.", "The remaining notes are on the crystal's structure and ground state.", "In our tests on oxides, the gap in r²SCAN with a U missed measured ones by 0.5 eV on average, and was about as often too wide as too narrow.", "r²SCAN+U can choose the wrong magnetic order, or give one to a crystal that really has none."], "structure": {"cell": {"a": 9.923, "b": 5.726, "c": 9.446, "beta": 90.2}, "sites": [["Li", "2a", 0, 0, 0], ["Li", "2a", 0.0045, 0, 0.4954], ["Li", "2a", 0.3341, 0, 0.4135], ["Li", "2a", 0.6694, 0, 0.9189], ["Al", "2a", 0.1719, 0, 0.7236], ["Al", "2a", 0.8311, 0, 0.2243], ["Al", "4b", 0.0857, 0.2547, 0.2242], ["Cr", "4b", 0.4179, 0.2439, 0.7237], ["Sb", "2a", 0.3331, 0, 0.9994], ["Sb", "2a", 0.6694, 0, 0.494], ["O", "2a", 0.0013, 0, 0.3074], ["O", "2a", 0.0116, 0, 0.8152], ["O", "2a", 0.1643, 0, 0.1109], ["O", "2a", 0.3264, 0, 0.6184], ["O", "2a", 0.486, 0, 0.8568], ["O", "2a", 0.5185, 0, 0.3493], ["O", "2a", 0.667, 0, 0.125], ["O", "2a", 0.8404, 0, 0.6019], ["O", "4b", 0.0883, 0.2445, 0.6067], ["O", "4b", 0.2426, 0.2758, 0.3477], ["O", "4b", 0.2589, 0.2236, 0.8518], ["O", "4b", 0.4183, 0.2542, 0.1113]], "relaxed_in": "r²SCAN+U (U = 1 eV on Cr)", "starting_structure": "a calculated one from the Materials Project"}, "values": {"mean_charges_e": {"Li": 0.89, "Al": 2.58, "Cr": 1.85, "Sb": 3.05, "O": -1.48}, "charges_of_unlike_sites_e": {"O1": -1.7, "O2": -1.44, "O3": -1.51, "O4": -1.43, "O5": -1.29, "O6": -1.54, "O7": -1.72, "O8": -1.32, "O9": -1.42, "O10": -1.54, "O11": -1.41, "O12": -1.52}, "mean_basin_volumes_Å3": {"Li": 2.8, "Al": 3.2, "Cr": 7.5, "Sb": 9.1, "O": 13.2}}, "ground_state": {"method": "r²SCAN+U", "program": "our DFT code", "energy_above_hull_meV_per_atom": 0, "magnetic_order": "antiferromagnetic"}, "run_times": {"this_property": ["Our DFT code, r²SCAN+U single point with Bader charges (56 atoms, 96 k-points, spin-polarised): 2.1 min on 16 vCPUs (AMD EPYC)."]}}